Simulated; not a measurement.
{"formula": "C10H8CoN2S2", "space_group": "C2/c", "property": "relaxed structure and formation energy", "method": {"name": "r²SCAN+rVV10", "program": "dft", "known_error": "On molecular and organic crystals with hydrogen in our tests, none with a Hubbard U, it put 14 formation energies 0.1 eV per atom below their measured enthalpies, and made volumes 5% too small, on average. Its competing phases and elements may have used one too. Put on one zero, their energies agreed within 0.13 meV per atom in nine of ten, but about one magnetic run in fifty ended in another state."}, "notes": ["The hull is built from a list of measured and predicted phases of these elements, in the same method. Most of those were relaxed by a learned potential and then loosely by DFT, which in a few left the potential's cell as it was.", "In our tests the cohesive energies of 22 transition metals missed by 0.4 eV per atom on average, and a compound carries its elements' errors in proportion.", "The formation energy leaves out zero-point energy, which matters with so much hydrogen.", "An organic compound can lie far above the hull and still keep, since its bonds change only over high barriers.", "The groups are judged by their atoms' distances, and leave out bonds to metals.", "A label such as H1 counts that element's sites, in the structure's order.", "Our list of phases has no other structure of this formula, so none was compared.", "Its gap is called direct or indirect in the zone of the magnetic cell, which is twice as large as the crystal's primitive cell and folds its bands.", "Without a U, the gap in r²SCAN+rVV10 of a compound with moments on an open d shell can be several times too narrow.", "r²SCAN+rVV10 can choose the wrong magnetic order, or give one to a crystal that really has none."], "caution": "Some of these results are doubtful; see the notes after them.", "structure": {"cell": {"a": 10.443, "b": 10.743, "c": 9.808, "beta": 99.33}, "sites": [["N", "8f", 0.1449, -0.0103, 0.3195], ["H", "8f", 0.0927, 0.4703, 0.4362], ["H", "8f", 0.078, 0.1116, 0.1603], ["H", "8f", 0.2472, 0.2365, 0.7812], ["H", "8f", 0.228, 0.1149, 0.9884], ["Co", "4e", 0, 0.872, 0.25], ["C", "8f", 0.1499, 0.3406, 0.6048], ["C", "8f", 0.1629, 0.4484, 0.527], ["C", "8f", 0.1539, 0.0954, 0.2479], ["C", "8f", 0.2476, 0.3196, 0.7188], ["C", "8f", 0.2361, -0.0295, 0.4314], ["S", "8f", -0.0193, 0.2408, 0.9388]], "relaxed_in": "r²SCAN+rVV10", "before_relaxation": {"source": "a measured one from the Crystallography Open Database", "space_group": "C2/c", "cell": {"a": 11.073, "b": 10.213, "c": 11.57, "beta": 112.34}, "sites": [["N", "8f", 0.1536, 0.0087, 0.3163], ["H", "8f", 0.0896, 0.4061, 0.4516], ["H", "8f", 0.1072, 0.0911, 0.1566], ["H", "8f", 0.2234, 0.2678, 0.7967], ["H", "8f", 0.2351, 0.0411, 0.9903], ["Co", "4e", 0, 0.8851, 0.25], ["C", "8f", 0.1296, 0.3239, 0.6187], ["C", "8f", 0.149, 0.4053, 0.534], ["C", "8f", 0.17, 0.0902, 0.2374], ["C", "8f", 0.2272, 0.325, 0.7356], ["C", "8f", 0.2443, 0.0139, 0.4302], ["S", "8f", 0.0084, 0.2235, 0.9247]]}}, "values": {"formation_energy_eV_per_atom": 0.0, "energy_above_hull_meV_per_atom": 228, "cohesive_energy_eV_per_atom": 5.07, "band_gap_eV": 1.6, "gap_is_direct": false, "least_direct_gap_eV": 1.62, "density_g_per_cm3": 1.71, "volume_Å3_per_atom": 11.8, "magnetic_order": "antiferromagnetic", "kind_of_order_is_decided_in_this_method": true, "net_moment_μB_per_formula_unit": 0.0, "covalent_groups_of_non_metals_per_formula_unit": {"C5H4NS": 2}, "dimensions_of_bonding": 2, "is_polar": false, "nearest_neighbours_Å": {"H–C": 1.08, "N–C": 1.35, "C–C": 1.37, "C–S": 1.73, "N–Co": 2.0}, "neighbours": {"N": "2 C at 1.35 Å (117° apart) and 1 Co at 2.00 Å", "H1, H2, H3 and H4": "1 C at 1.08 Å", "Co": "2 N at 2.00 Å (102° apart) and 2 S at 2.25 Å [CoN₂S₂ tetrahedron, angles 102 to 117°]", "C1": "2 C at 1.40 and 1.41 Å (116° apart) and 1 S at 1.73 Å", "C2 and C4": "1 H at 1.08 Å and 2 C at 1.37 to 1.41 Å (C–C–C 120°)", "C3 and C5": "1 H at 1.08 Å, 1 N at 1.35 Å and 1 C at 1.37 to 1.38 Å (N–C–C 123°)", "S": "1 C at 1.73 Å and 1 Co at 2.25 Å (C–S–Co 108°)"}, "lowest_mixture_of_other_formulas": [{"formula": "C", "share_of_atoms": 0.427}, {"formula": "(NH4)2S", "space_group": "Fm-3m", "share_of_atoms": 0.319, "formation_energy_eV_per_atom": -0.377, "structure_is_from": "OQMD"}, {"formula": "NH3", "space_group": "P2_13", "share_of_atoms": 0.116, "formation_energy_eV_per_atom": -0.365, "structure_is_from": "the Materials Project"}, {"formula": "Co3S4", "space_group": "Fd-3m", "share_of_atoms": 0.101, "formation_energy_eV_per_atom": -0.559, "structure_is_from": "the Materials Project"}, {"formula": "CH4", "space_group": "I-43m", "share_of_atoms": 0.036, "formation_energy_eV_per_atom": -0.258, "structure_is_from": "the Materials Project"}], "energy_above_that_mixture_meV_per_atom": 228}, "measured": ["The calculation began from the structure of COD 4350401 (Han et al., Inorganic chemistry, 2006, doi:10.1021/ic0608041).", "Measured: volume 13.15 Å³/atom (298 K, diffraction)."], "notes_on_the_results": {"notes": ["DFT reaches this structure both by itself and after a learned potential has taken the relaxation's first steps. No distortion of lower symmetry was looked for, except any that an order of spins or orbitals brings, so the crystal may be unstable against one.", "The crystal's relaxation moved far from the starting structure.", "Its volume ends 10% smaller and its cell's c ends 15% shorter than in the measured structure from which it began. The calculation leaves out thermal and zero-point expansion.", "The strongest bonds, judged by their lengths, form layers, and the shortest contact between those is H–H at 2.48 Å. Between atoms other than H it is C–C at 3.43 Å.", "The formation energy is relative to N₂ molecules, H₂ molecules, ferromagnetic fcc Co (lower in r²SCAN+rVV10 than its usual form), graphite and orthorhombic S₈."]}, "run_times": {"relaxation_and_ground_state": ["The learned potential PET-OMat, first guess at the structure, which DFT may not use (46 atoms): 18 s on 4 vCPUs (AMD EPYC).", "r²SCAN+rVV10 single point, 33 runs: from 8 s (46 atoms, 16 k-points, light settings) to 38 s (92 atoms, 36 k-points, spin-polarised, light settings) on 16 vCPUs (AMD EPYC), summing to 9.1 min.", "r²SCAN+rVV10 relaxation, 9 runs (spin-polarised): from 13 s (46 atoms, 18 k-points, 2 steps) to 2.2 min (92 atoms, 8 k-points, 17 steps) on 16 vCPUs, summing to 6.9 min.", "r²SCAN+rVV10 single point with band energies, 3 runs (92 atoms, 36 k-points, spin-polarised): from 66 s (bands at 20 k-points) to 2.0 min (bands at 50 k-points) on 16 vCPUs (AMD EPYC), summing to 4.8 min.", "Together these used 5.6 vCPU-hours."]}}